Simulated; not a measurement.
{"formula": "RbTi2(PO4)3", "space_group": "R-3c", "property": "relaxed structure and ground state", "method": {"name": "PBE+D3", "program": "dft", "in_general": "The crystal is relaxed with density functional theory in a plane-wave PAW code, using PBE+D3, with spin. That is PBE, a GGA functional, with the D3(BJ) correction for dispersion forces. DFT starts from a learned potential's guess (PET-MAD or PET-OMat) where that lies near the starting structure, and from the starting structure too where the guess goes far. A few collinear magnetic orders are tried wherever a moment survives, and the relaxation keeps the starting symmetry unless such an order lowers it. All this is at 0 K, for perfectly ordered crystals, without zero-point energy, spin–orbit coupling or a Hubbard U."}, "structure": {"cell": {"a": 8.366, "c": 23.77}, "sites": [["Rb", "6b", 0, 0, 0], ["Ti", "12c", 0, 0, 0.151], ["P", "18e", 0.2787, 0, 0.25], ["O", "36f", 0.0319, 0.201, 0.8979], ["O", "36f", 0.067, 0.2126, 0.1993]], "relaxed_in": "PBE+D3", "starting_structure": "a measured one from the Crystallography Open Database", "before_relaxation": {"space_group": "R-3c", "cell": {"a": 8.29, "c": 23.53}, "sites": [["Rb", "6b", 0, 0, 0], ["Ti", "12c", 0, 0, 0.1514], ["P", "18e", 0.2804, 0, 0.25], ["O", "36f", 0.0304, 0.2008, 0.8982], ["O", "36f", 0.0657, 0.2126, 0.1993]]}}, "values": {"volume_Å3_per_atom": 13.34, "density_g_per_cm3": 3.22, "formation_energy_eV_per_atom": -2.579, "band_gap_eV": 2.79, "least_direct_gap_eV": 2.82, "magnetic_order": "none"}, "measured": ["Measured at 295 K: a = 8.290 Å and c = 23.530 Å (Duhlev, Acta Crystallographica C, 1994; COD 2010095). The relaxed volume is 2.9% larger. In the measured cell, the relaxed fractional coordinates put every atom within 0.02 Å of its measured place."], "notes_on_the_results": {"notes": ["Relaxed RbTi₂(PO₄)₃: space group R-3c, 36 atoms in the primitive cell, 13.34 Å³ per atom, 3.22 g/cm³", "Neighbours: Rb has 12 O (6 at 2.89 and 6 at 3.40 Å) [6 more O at 4.04 Å]. Ti has 6 O at 1.95 Å [TiO₆ octahedron, angles 87 to 97°]. P has 4 O at 1.54 Å. O1 has 1 P at 1.54 Å, 1 Ti at 1.95 Å (P–O–Ti 160°) and 1 Rb at 2.89 Å. O2 has 1 P at 1.54 Å, 1 Ti at 1.95 Å (P–O–Ti 143°) and 1 Rb at 3.40 Å. The shortest Rb–Ti distance is 3.59 Å and Rb–P 3.63 Å.", "Formation energy: −2.579 eV per atom, from bcc Rb (space group Im-3m), ω-Ti (space group P6/mmm; PBE+D3 puts this form 15 meV per atom lower than hcp Ti), black P (space group Cmce; measured enthalpies usually start from red P or else from white P, which lies higher) and O₂ molecules.", "Magnetism: no moments survive from a start with parallel spins.", "Band gap (PBE+D3): 2.79 eV, indirect, from Γ to a point near k = (0, 0, 0.86). At their nearest, the two edges' k-points lie 0.23 Å⁻¹ apart. The least direct gap is 2.82 eV, at a point near k = (0, 0, 0.65). Here k is in the reciprocal axes of the conventional cell."]}, "run_times": {"this_calculation": ["The learned potential PET-MAD, first guess at the structure, which DFT may not use (36 atoms): 12 s on 4 vCPUs (Intel Xeon).", "PBE+D3 single point, 2 runs (36 atoms): 15 s (25 k-points, spin-polarised) and 30 s (108 k-points) on 4 vCPUs (AMD EPYC).", "PBE+D3 relaxation (36 atoms, 25 k-points, 6 steps): 10 s on 16 vCPUs (AMD EPYC).", "PBE+D3 single point with band energies (36 atoms, 25 k-points, bands at 36 k-points): 8 s on 16 vCPUs (AMD EPYC).", "PBE+D3 single point with band energies, 2 runs (36 atoms, 25 k-points): 12 s (bands at 11 k-points) and 17 s (bands at 7 k-points) on 4 vCPUs (AMD EPYC).", "s-dftd3, D3 dispersion energies at several volumes (36 atoms): 1 s on 4 vCPUs (Intel Xeon).", "Together these used 11 vCPU-minutes."]}}